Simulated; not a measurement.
{"formula": "MnSc2S4", "space_group": "C2/m", "property": "relaxed structure and formation energy", "method": {"name": "r²SCAN", "program": "dft", "known_error": "On compounds other than oxides and halides in our tests, it missed measured formation enthalpies by 0.06 eV per atom and volumes by 1.6% on average. Its competing phases and elements may have used any of our builds. Put on one zero, their energies agreed within 0.13 meV per atom in nine of ten, but about one magnetic run in fifty ended in another state."}, "notes": ["A learned potential took the relaxation's first steps, and DFT finished it. No distortion of lower symmetry was looked for, except any that an order of spins or orbitals brings, so the crystal may be unstable against one.", "The hull is built from a list of measured and predicted phases of these elements, in the same method. Most of those were relaxed by a learned potential and then loosely by DFT, which in a few left the potential's cell as it was.", "In our tests the cohesive energies of 22 transition metals missed by 0.4 eV per atom on average, and a compound carries its elements' errors in proportion.", "A label such as S1 counts that element's sites, in the structure's order.", "A non-collinear magnetic order, of which none was calculated, may be lower.", "Its gap is called direct or indirect in the zone of the magnetic cell, which is twice as large as the crystal's primitive cell and folds its bands.", "r²SCAN can choose the wrong magnetic order, or give one to a crystal that really has none."], "caution": "Some of these results are doubtful; see the notes after them.", "values": {"formation_energy_eV_per_atom": -1.868, "energy_above_hull_meV_per_atom": 35, "cohesive_energy_eV_per_atom": 5.17, "band_gap_eV": 1.31, "gap_is_direct": true, "least_direct_gap_eV": 1.31, "density_g_per_cm3": 3.2, "volume_Å3_per_atom": 20.25, "magnetic_order": "antiferromagnetic", "kind_of_order_is_decided_in_this_method": true, "net_moment_μB_per_formula_unit": 0.0, "dimensions_of_bonding": 3, "is_polar": false, "nearest_neighbours_Å": {"Sc–S": 2.52, "Mn–S": 2.53}, "neighbours": {"Mn": "6 S (2 at 2.53 and 4 at 2.62 Å) and 2 Sc at 3.22 Å [MnS₆ octahedron, angles 86 to 94°]", "Sc": "6 S at 2.52 to 2.66 Å and 1 Mn at 3.22 Å [ScS₆ octahedron, angles 84 to 99°]", "S1": "3 Sc (2 at 2.52 and 1 at 2.61 Å) and 1 Mn at 2.53 Å", "S2": "3 Sc (1 at 2.58 and 2 at 2.66 Å) and 2 Mn at 2.62 Å"}, "shortest_distances_of_other_pairs_Å": {"Sc–Sc": 3.61, "Mn–Mn": 3.68}, "lowest_mixture_of_other_formulas": [{"formula": "Sc2S3", "space_group": "Fddd", "share_of_atoms": 0.714, "formation_energy_eV_per_atom": -2.197, "structure_is_from": "the Materials Project"}, {"formula": "MnS", "space_group": "F-43m", "share_of_atoms": 0.286, "formation_energy_eV_per_atom": -1.12, "structure_is_from": "the Materials Project"}], "energy_above_that_mixture_meV_per_atom": 22}, "measured": ["Measured on MnSc2S4 (spinel, Fd-3m): density 3.03 g/cm³.", "Measured on MnSc2S4 (spinel, Fd-3m): density 3.03 g/cm³ (X-ray density, X-ray diffraction).", "Measured on Sc2MnS4 (Fd-3m): volume 21.30 Å³/atom (diffraction)."], "structure": {"cell": {"a": 13.565, "b": 3.679, "c": 6.418, "beta": 117.73}, "sites": [["Mn", "2a", 0, 0, 0], ["Sc", "4i", 0.2681, 0, 0.2779], ["S", "4i", 0.1241, 0, 0.4402], ["S", "4i", 0.3662, 0, 0.0175]], "relaxed_in": "r²SCAN", "before_relaxation": {"source": "a calculated one from the Alexandria database", "space_group": "C2/m", "cell": {"a": 13.569, "b": 3.677, "c": 6.422, "beta": 118.02}, "sites": [["Mn", "2a", 0, 0, 0], ["Sc", "4i", 0.2674, 0, 0.2773], ["S", "4i", 0.1231, 0, 0.438], ["S", "4i", 0.3675, 0, 0.0196]]}}, "notes_on_the_results": {"notes": ["Through its 6 S, Mn shares faces with 2 Sc, edges with 2 Mn, and corners with 12 Sc. Through its 6 S, Sc shares a face with 1 Mn, edges with 6 Sc, and corners with 6 Mn.", "The formation energy is relative to antiferromagnetic δ-Mn (lower in r²SCAN than its usual form), hcp Sc (ferromagnetic in r²SCAN, unlike the real metal; the moments lower that metal by about 40 meV per Sc atom) and orthorhombic S₈.", "The crystal lies 35 meV per atom above another structure of this formula, a measured one (COD 1532031) in space group Fd-3m. That structure has a formation energy of −1.903 eV per atom and 21.3 Å³ per atom, and is listed with 14 atoms in its primitive cell. On its own mesh of k-points, that structure's gap is 1.6 eV in r²SCAN (a full calculation may find another magnetic order, and a gap that differs by about 1 eV).", "The MnS in the mixture lies 45 meV per atom below its usual form, which is in space group Fm-3m (COD 9008675).", "Without a U, the gap in r²SCAN of a compound with moments on an open d shell can be several times too narrow."]}, "run_times": {"relaxation_and_ground_state": ["The learned potential PET-OMat, first guess at the structure, which DFT may not use (7 atoms): 8 s on 4 vCPUs (Intel Xeon).", "r²SCAN single point, 14 runs (spin-polarised): from 7 s (7 atoms, 72 k-points, light settings) to 19 s (7 atoms, 288 k-points) on 4 vCPUs (AMD EPYC), summing to 2.5 min.", "r²SCAN single point, 3 runs (spin-polarised): from 12 s to 13 s (both of those: 28 atoms, 24 k-points, light settings) on 16 vCPUs (AMD EPYC), summing to 37 s.", "r²SCAN relaxation (7 atoms, 135 k-points, spin-polarised, 6 steps): 11 s on 16 vCPUs (AMD EPYC).", "r²SCAN single point with band energies, 2 runs (14 atoms, 144 k-points, spin-polarised): 12 s (bands at 33 k-points) and 18 s (bands at 83 k-points) on 16 vCPUs (AMD EPYC).", "Together these used 31 vCPU-minutes."]}}